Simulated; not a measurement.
{"material": "amorphous Si₅₈Ba₂₁La₂₁ oxynitride with 38% N", "family": "silicate glasses and oxynitrides", "design": {"base": "Si", "second": "Ba", "second_percent": 21, "third": "La", "third_percent": 21, "fourth": null, "fourth_percent": 0, "nitrogen": 38}, "nominal_atomic_percent": {"Ba": 8.69, "La": 8.69, "N": 22.27, "O": 36.34, "Si": 24.01}, "method": "One cell of this glass, which learned potentials quenched from the melt and DFT then relaxed. One cell's values scatter about the glass's. Springs kept the hot anions from pairing. So fast a quench leaves more disorder than a real glass has, and the composition may really crystallise or unmix. VASP then calculated the cells in r²SCAN+rVV10 at one k-point, without spin. A cell counts as relaxed if no force is over 0.15 eV/Å. A learned potential proposes how the ions follow a strain or a field, and directions in which it slides are pinned. That can leave one cell's modulus a fifth too high. The moduli are Voigt's averages, an upper bound. Neighbours are counted within 1.32 times the cation's usual distance to its three nearest anions, and their means are over the cations. The mean bond length averages each kind of bond's median. The formation energy is from the elements' crystals and molecules, whose runs had their own cutoff and k-meshes, with no correction. The electrons' responses are plain r²SCAN's. The spectrum is of independent electrons on a finer mesh, with the empty bands raised by HSE06's shift. Tauc's line is fitted where α is 30,000 to 200,000 per cm, and no gap is given where it ends well below the cells' lowest transitions. The index is at 633 nm, from ε∞ in a finite field, with that spectrum's dispersion.", "check_against_measurements": {"summary": "Against measurements on dense films and bulk glasses of oxides and oxynitrides, this method's mean error, and its root-mean-square error in a change, were: density 1% low and 5% (45 cases); Young's modulus 18% low and 21% (29 cases); index 1% high and 3% (34 cases); dielectric constant κ 3% low and 37% (76 cases); Tauc gap 13% low and 23% (31 cases, and 1 with no value). Over amorphous materials of all sorts, they were 1% high and 2% for 50 bond lengths, and 1% high and 13% for 53 coordination numbers. No formation energy or thermal conductivity was compared.", "properties": {"density": {"bar": "met", "least_change_taken_as_resolved": "12%"}, "Young's modulus": {"bar": "missed, with an error in a change of 21% (23% among films), against a bar of 11% and 64% for predicting no change", "least_change_taken_as_resolved": "26%"}, "refractive index": {"bar": "missed, with an error in a change of 4.1% among films, against a bar of 3.5% and 19% for predicting no change", "least_change_taken_as_resolved": "7%"}, "dielectric constant κ": {"bar": "missed, with an error in a change of 37% (45% among films), against a bar of 15% and 90% for predicting no change", "least_change_taken_as_resolved": "57%"}, "Tauc gap": {"bar": "missed, with an error in a change of 23%, against a bar of 9% and 39% for predicting no change", "least_change_taken_as_resolved": "26%"}, "mean bond length": {"bar": "missed, with an error in a change of 2.7% among films, against a bar of 2% and 22% for predicting no change", "least_change_taken_as_resolved": "4%"}, "mean coordination number": {"bar": "missed, with an error in a change of 13% (15% among films), against a bar of 10% and 69% for predicting no change", "least_change_taken_as_resolved": "17%"}}}, "atoms_in_the_cell": {"Ba": 9, "La": 9, "N": 23, "O": 38, "Si": 25}, "density_g_per_cm3": 4.363, "youngs_modulus_gpa": 89.923, "mean_coordination": 5.326, "mean_bond_length_angstrom": 2.265, "formation_energy_ev_per_atom": -2.507, "static_dielectric_constant": 12.386, "refractive_index": 1.891, "tauc_gap_ev": 4.34, "bulk_modulus_gpa": 65.024, "shear_modulus_gpa": 35.416, "electronic_dielectric_constant": 3.476, "hse06_gap_between_levels_at_gamma_ev": 3.905, "failures": [], "structure_from_the_learned_potential": {"cubic_cell_side_angstrom": 11.629, "positions_angstrom": {"Ba": [[0.03, 6.339, 2.167], [7.938, 7.99, 5.489], [7.864, 9.849, 1.633], [1.507, 7.958, 8.79], [1.628, 1.672, 10.23], [7.671, 3.935, 5.754], [9.513, 2.049, 8.954], [5.368, 7.898, 9.789], [5.418, 1.969, 9.507]], "La": [[0.368, 3.312, 6.419], [1.171, 2.951, 2.797], [4.702, 7.407, 3.217], [4.846, 11.076, 3.758], [9.516, 11.529, 5.728], [9.064, 7.431, 10.536], [1.417, 9.011, 5.042], [3.508, 4.993, 0.429], [3.809, 3.262, 5.572]], "N": [[7.258, 1.042, 5.446], [7.785, 5.902, 0.823], [5.442, 7.76, 7.012], [0.367, 9.734, 2.362], [10.779, 1.834, 11.499], [4.026, 5.802, 5.476], [5.944, 3.62, 0.815], [2.562, 3.644, 7.471], [4.727, 0.849, 6.633], [10.024, 7.342, 6.918], [1.056, 8.057, 0.248], [10.051, 0.145, 2.124], [1.932, 2.04, 4.795], [10.609, 8.874, 9.283], [1.967, 11.433, 6.482], [11.502, 9.781, 6.791], [2.45, 11.142, 3.615], [7.58, 9.197, 9.936], [8.796, 9.807, 7.292], [5.928, 5.061, 7.399], [11.193, 10.618, 11.472], [11.08, 1.054, 6.953], [8.86, 5.224, 3.486]], "O": [[7.273, 7.447, 3.029], [8.345, 5.83, 8.557], [3.321, 0.511, 8.906], [3.947, 9.974, 7.563], [7.432, 3.251, 8.43], [3.667, 7.372, 0.967], [9.698, 9.826, 3.992], [1.654, 7.031, 6.216], [6.065, 10.233, 5.965], [8.535, 3.476, 11.362], [9.318, 11.234, 9.527], [3.235, 8.849, 10.46], [6.888, 0.334, 2.8], [3.665, 6.07, 8.332], [1.644, 5.293, 9.75], [3.952, 9.084, 5.049], [8.502, 2.469, 3.502], [3.903, 3.833, 2.574], [10.921, 4.604, 11.177], [0.049, 11.49, 4.394], [6.568, 4.989, 10.219], [1.576, 4.486, 1.193], [7.035, 11.585, 8.091], [3.668, 3.831, 9.989], [0.049, 3.377, 8.981], [10.301, 3.651, 1.814], [0.395, 11.235, 9.014], [10.869, 5.955, 9.027], [6.168, 5.172, 3.015], [2.269, 7.095, 3.722], [5.925, 2.624, 3.64], [10.083, 8.315, 0.889], [5.454, 9.417, 2.614], [1.661, 4.719, 4.662], [1.095, 0.554, 1.389], [9.917, 4.526, 6.927], [10.834, 3.366, 4.223], [2.802, 9.996, 1.185]], "Si": [[3.476, 11.588, 7.415], [7.016, 4.795, 8.634], [10.771, 10.454, 9.83], [7.656, 5.951, 2.526], [4.818, 9.166, 6.435], [0.394, 11.337, 7.321], [11.494, 9.134, 0.739], [5.518, 3.74, 2.439], [10.239, 8.892, 7.564], [0.085, 4.76, 9.751], [6.282, 0.188, 6.574], [8.081, 10.292, 8.763], [10.106, 3.315, 0.237], [1.636, 0.427, 4.832], [7.198, 1.531, 3.795], [9.828, 5.919, 7.707], [4.76, 6.203, 6.968], [1.747, 10.793, 2.126], [2.386, 6.114, 5.078], [2.92, 4.618, 8.741], [11.018, 0.451, 0.804], [9.57, 3.727, 3.292], [10.777, 10.701, 3.156], [7.212, 4.497, 0.09], [2.677, 8.553, 0.303]]}}, "structure_relaxed_by_dft": {"cubic_cell_side_angstrom": 11.616, "positions_angstrom": {"Ba": [[0.004, 6.308, 2.161], [7.895, 7.941, 5.515], [7.876, 9.801, 1.677], [1.528, 7.968, 8.776], [1.645, 1.685, 10.244], [7.646, 3.94, 5.74], [9.494, 2.052, 8.922], [5.38, 7.862, 9.794], [5.423, 1.948, 9.528]], "La": [[0.374, 3.317, 6.408], [1.176, 2.946, 2.81], [4.695, 7.39, 3.217], [4.849, 11.064, 3.762], [9.489, 11.47, 5.736], [9.034, 7.424, 10.539], [1.395, 9.013, 5.018], [3.495, 4.99, 0.423], [3.823, 3.272, 5.556]], "N": [[7.259, 1.061, 5.451], [7.788, 5.896, 0.838], [5.436, 7.753, 7.011], [0.381, 9.728, 2.362], [10.765, 1.832, 11.471], [4.01, 5.819, 5.457], [5.934, 3.609, 0.804], [2.562, 3.653, 7.45], [4.709, 0.841, 6.591], [10.032, 7.321, 6.889], [1.08, 8.049, 0.251], [10.061, 0.163, 2.136], [1.947, 2.049, 4.808], [10.603, 8.858, 9.275], [1.961, 11.413, 6.48], [11.475, 9.774, 6.784], [2.457, 11.167, 3.603], [7.577, 9.2, 9.949], [8.769, 9.758, 7.296], [5.895, 5.051, 7.383], [11.176, 10.601, 11.464], [11.053, 1.052, 6.931], [8.845, 5.214, 3.511]], "O": [[7.27, 7.437, 3.059], [8.312, 5.84, 8.511], [3.32, 0.53, 8.894], [3.942, 9.97, 7.561], [7.402, 3.247, 8.429], [3.692, 7.364, 0.954], [9.702, 9.8, 3.984], [1.631, 7.039, 6.204], [6.069, 10.223, 5.964], [8.521, 3.479, 11.335], [9.317, 11.227, 9.5], [3.261, 8.851, 10.441], [6.899, 0.316, 2.805], [3.647, 6.082, 8.322], [1.641, 5.297, 9.734], [3.942, 9.076, 5.046], [8.496, 2.466, 3.496], [3.888, 3.817, 2.582], [10.899, 4.614, 11.167], [0.063, 11.472, 4.403], [6.571, 5.024, 10.211], [1.558, 4.44, 1.158], [7.036, 11.585, 8.08], [3.678, 3.83, 9.972], [0.055, 3.373, 8.975], [10.275, 3.663, 1.807], [0.399, 11.231, 9.005], [10.842, 5.948, 9.017], [6.153, 5.164, 3.008], [2.247, 7.096, 3.706], [5.918, 2.61, 3.623], [10.093, 8.282, 0.888], [5.445, 9.401, 2.613], [1.641, 4.722, 4.652], [1.118, 0.564, 1.365], [9.893, 4.499, 6.927], [10.828, 3.362, 4.22], [2.822, 9.992, 1.182]], "Si": [[3.467, 11.582, 7.401], [6.985, 4.797, 8.619], [10.765, 10.439, 9.823], [7.651, 5.941, 2.541], [4.812, 9.161, 6.432], [0.39, 11.325, 7.312], [11.499, 9.118, 0.737], [5.507, 3.73, 2.428], [10.228, 8.864, 7.559], [0.082, 4.761, 9.744], [6.276, 0.198, 6.565], [8.071, 10.287, 8.755], [10.091, 3.311, 0.232], [1.644, 0.435, 4.84], [7.201, 1.524, 3.795], [9.812, 5.908, 7.69], [4.737, 6.206, 6.957], [1.759, 10.791, 2.121], [2.37, 6.118, 5.066], [2.921, 4.619, 8.731], [11.009, 0.456, 0.799], [9.562, 3.721, 3.292], [10.78, 10.695, 3.156], [7.203, 4.497, 0.091], [2.698, 8.55, 0.299]]}}, "run_times": ["melt and quench on the learned potential PET-MAD-S 1.6 (with VASP's single points, to correct its pressure), 6 runs (99 to 104 atoms): 7,691 to 8,423 s each on 4 vCPUs (AMD EPYC).", "r²SCAN+rVV10 relaxation in VASP, 6 runs (99 to 104 atoms): 470 to 3,999 s each on 16 vCPUs (AMD EPYC).", "r²SCAN response to a field in VASP, 4 runs (101 to 104 atoms): 1,379 to 2,507 s each on 16 vCPUs (AMD EPYC).", "r²SCAN+rVV10 force constants in VASP, 4 runs (101 to 104 atoms): 521 to 1,405 s each on 16 vCPUs (AMD EPYC).", "r²SCAN+rVV10 elastic constants in VASP, 5 runs (99 to 104 atoms): 786 to 1,937 s each on 16 vCPUs (AMD EPYC).", "HSE06 levels in VASP, 4 runs (101 to 104 atoms): 221 to 323 s each on 16 vCPUs (AMD EPYC).", "r²SCAN optical spectrum in VASP, 4 runs (101 to 104 atoms): 887 to 1,537 s each on 16 vCPUs (AMD EPYC, Intel Xeon).", "r²SCAN+rVV10 elastic constants in VASP, with no result: 818 s on 16 vCPUs (Intel Xeon)."]}